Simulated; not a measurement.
{"material": "amorphous SiO₂/largely crystalline HfO₂ with an oxide layer of U, at 3.6×10¹⁴ cations/cm²", "family": "thinner and thicker dipole layers between amorphous silica and largely crystalline hafnia", "design": {"dopant": "U", "codopant": null, "share": 50, "cations": 4}, "added_cations_1e14_per_cm2": {"U": 3.63}, "method": "Learned potentials made this structure. NEP89 quenched the two films, and PET-MAD relaxed them, and then, with every mass set to 25 u, melted the middle of the stack at 5000 K, held it at 3200 K for 4.5 ps, cooled it to 1400 K in 9 ps and then to 100 K, and relaxed it. r²SCAN at 500 eV (PAW, Γ point, dipole correction) then relaxed it for up to 12 steps, towards 0.12 eV/Å. Atoms tagged 0 stayed where the potentials put them, and those tagged 2 moved as one body. The undoped stacks' and crystalline oxides' values were calculated beforehand in the DFT code, with the same PAW files. A threshold shift is the vacuum step of a blank, which is the same stack with a layer of HfO₂, less this stack's. The blank's layer has as many cations as this one. What HSE06 adds to the blank is taken from a blank with eight. No cell was tested for whether bonds still join the silica to the hafnia.", "check_against_measurements": "At this dose the method failed its check. With La, Al and Y, mean shifts from the blank were 0.165 V off, where predicting no shift gives 0.166, though the three came out in the measured order. From the stack with no layer, which wasn't the check's zero, they were 0.05 V off. The measured values were interpolated or scaled from other doses, and the other elements and quantities are unchecked at this one. No measured shift was compared for U.", "limits": "There is no silicon channel, gate metal or fixed charge, and the layer was put at the interface by hand. The potentials have no explicit long-range electrostatics. PET-MAD's energies favour large dipoles more than r²SCAN's do, so it probably exaggerates differences between layers. The slab's free faces can set its gap. The melt's height is fixed by an assumed volume for each oxide, which the added thickness mostly repeats.", "note": "This is one small glass. Its step scatters from glass to glass by 0.6 to 1.2 V, depending on the layer, so only the mean of many is a prediction. A state's shares are as the DFT code divides it among the atoms, and another division would give other shares.", "zero_of_the_shifts": "The blank only adds HfO₂ to HfO₂, which should shift nothing, yet its vacuum step lies 0.21 ± 0.05 V from that of the stack with no layer, for an unknown cause. So the zero of these shifts is unsure by about that much, and those from the blank were mostly more negative than the measured ones.", "threshold_shift_of_all_cells_V": {"mean": -0.295, "standard_error": 0.068, "cells": 122, "mean_from_the_stack_with_no_layer": -0.094}, "r2SCAN": {"vacuum_step_hafnia_less_silica_eV": -0.132, "slab_gap_eV": 0.592, "highest_filled_state_shares": {"O": 0.95, "Si": 0.0, "Hf": 0.05, "U": 0.0}, "lowest_empty_state_shares": {"O": 0.07, "Si": 0.0, "Hf": 0.0, "U": 0.92}, "threshold_shift_V": -0.988, "largest_force_left_eV_per_angstrom": 0.678, "dopants": {"U": {"effective_coordination_number": 4.04, "oxygen_bond_angstrom": 1.991, "share_of_its_oxygens_on_Si": 0.33, "share_of_its_oxygens_on_Hf": 0.56}}, "Si_O_Si_bridges": 39, "oxygens_on_one_Si": 18, "O_O_bonds": 0}, "HSE06_on_that_structure": {"vacuum_step_hafnia_less_silica_eV": -0.179, "slab_gap_eV": 2.037}, "structure_from_the_learned_potentials": {"cell_angstrom": [10.5, 10.5, 28.0], "elements": "O O O O Si O O Si O O O Si O O Si O O Si O O O O O O O O O O Si O Si O Si O O Si O Si O O O O Si O Si O O Si O O Si Si Si O O Si O O O O O Si Si O Si Si O Si Si Si O O O O O O O O O O O Hf Hf O Hf Hf O O O O O O O O O O O O O Hf O Hf O Hf O O O Hf O O O O Hf O O O O O Hf O Hf O Hf Hf Hf Hf Hf Hf Hf Hf O O O Hf Hf O O Hf O O O Hf O Hf O O O O O O O U U O O O O U O U", "tags": "1011110101001111001100110100100110001000100101010101011100000001010010011121111122212121112221212222221212111222111122121121111121221222222211121111111111111111", "positions_angstrom": [[0.931, 1.712, 10.006], [8.316, 8.392, 5.356], [1.294, 4.71, 14.388], [3.57, 1.745, 13.976], [1.12, 1.917, 11.654], [8.037, 2.415, 12.104], [6.318, 6.711, 5.177], [3.709, 0.913, 12.551], [1.421, 1.264, 5.431], [3.518, 4.87, 13.094], [6.534, 1.057, 5.856], [5.37, 5.598, 5.869], [7.77, 7.207, 11.835], [1.245, 5.82, 11.913], [8.862, 7.553, 10.735], [7.109, 1.837, 9.71], [9.181, 1.003, 5.497], [1.27, 0.757, 8.728], [4.554, 1.835, 11.435], [1.807, 3.369, 11.934], [0.269, 9.429, 5.632], [5.67, 9.144, 5.664], [10.24, 8.037, 11.373], [3.211, 7.52, 8.83], [2.613, 5.385, 7.472], [4.733, 10.467, 19.117], [7.86, 4.992, 8.033], [8.038, 2.604, 7.214], [1.872, 4.694, 12.903], [3.978, 0.631, 5.632], [2.709, 4.539, 6.088], [9.2, 6.284, 9.814], [2.73, 8.726, 9.832], [3.137, 3.019, 6.385], [5.168, 0.045, 7.929], [8.206, 8.943, 8.256], [1.54, 9.715, 9.292], [0.126, 0.5, 6.015], [1.202, 4.577, 5.496], [2.591, 0.856, 7.801], [6.338, 5.522, 16.37], [9.595, 8.329, 7.677], [6.825, 8.054, 5.938], [4.405, 7.322, 14.624], [2.78, 1.459, 6.3], [4.072, 9.614, 10.136], [8.992, 4.563, 5.694], [8.959, 2.213, 13.463], [10.44, 6.802, 5.703], [2.176, 0.754, 12.037], [10.389, 5.257, 6.176], [1.093, 7.443, 12.062], [3.793, 6.082, 8.313], [1.509, 7.474, 16.342], [9.159, 3.646, 9.876], [4.877, 2.068, 14.966], [3.939, 5.173, 5.2], [8.042, 10.459, 7.691], [7.034, 8.044, 7.567], [0.086, 0.824, 7.627], [4.993, 6.322, 7.27], [9.786, 8.22, 6.062], [7.77, 4.099, 6.684], [8.195, 8.79, 9.841], [9.235, 4.966, 8.903], [7.521, 7.234, 13.432], [6.305, 4.276, 6.025], [5.329, 0.082, 6.306], [7.847, 2.98, 10.62], [7.97, 1.132, 6.579], [10.423, 5.112, 7.811], [2.31, 8.084, 11.233], [8.942, 3.647, 14.248], [4.023, 2.068, 16.369], [5.87, 7.129, 22.769], [7.117, 3.82, 19.167], [9.695, 3.294, 19.176], [6.788, 5.828, 13.858], [7.18, 6.928, 18.547], [6.73, 4.176, 10.741], [8.633, 1.878, 21.006], [1.913, 8.875, 22.395], [4.499, 0.126, 21.296], [0.726, 10.004, 14.949], [9.747, 3.628, 21.296], [4.921, 5.457, 14.923], [5.911, 5.372, 20.813], [9.83, 7.235, 19.024], [7.654, 9.888, 18.547], [6.845, 8.595, 13.908], [8.312, 7.124, 22.821], [3.06, 0.126, 22.819], [3.384, 5.376, 21.007], [6.028, 9.237, 16.58], [0.62, 7.128, 22.767], [1.08, 7.755, 13.606], [5.87, 3.625, 22.77], [0.663, 8.874, 20.81], [3.061, 3.625, 22.823], [1.912, 5.375, 22.395], [8.312, 0.125, 22.819], [7.165, 8.874, 22.396], [5.872, 0.788, 14.974], [1.913, 1.873, 22.395], [5.494, 3.463, 14.495], [0.661, 5.376, 20.809], [9.66, 0.477, 19.326], [9.606, 9.158, 18.315], [4.77, 7.073, 19.045], [3.384, 1.877, 21.006], [8.635, 8.875, 21.006], [8.632, 5.377, 21.005], [5.077, 9.14, 14.647], [9.946, 6.093, 16.288], [8.425, 4.385, 17.17], [9.021, 9.129, 16.393], [8.312, 3.627, 22.823], [5.911, 1.868, 20.813], [8.314, 5.158, 15.353], [0.66, 1.867, 20.811], [7.916, 1.951, 18.849], [0.737, 10.243, 17.66], [7.164, 1.874, 22.397], [0.009, 8.083, 15.23], [1.703, 5.52, 16.194], [9.808, 5.276, 18.257], [0.485, 1.761, 18.399], [5.925, 8.857, 18.544], [4.498, 3.627, 21.299], [4.431, 1.838, 18.331], [3.061, 7.125, 22.82], [5.912, 8.873, 20.813], [0.888, 2.065, 16.273], [9.749, 0.126, 21.294], [7.164, 5.375, 22.397], [3.384, 8.876, 21.006], [0.62, 3.628, 22.765], [4.499, 7.128, 21.296], [5.871, 0.127, 22.769], [0.62, 0.126, 22.767], [8.912, 7.0, 14.265], [7.616, 0.318, 16.161], [4.144, 5.018, 9.498], [9.749, 7.126, 21.294], [6.389, 1.587, 17.581], [1.053, 4.547, 17.783], [2.451, 1.566, 18.327], [10.379, 1.831, 12.675], [8.487, 1.048, 14.474], [5.133, 6.247, 11.574], [4.292, 9.996, 12.993], [2.024, 0.595, 15.964], [4.85, 4.48, 11.424], [8.943, 1.514, 17.221], [6.563, 10.29, 11.452], [3.618, 5.138, 16.352], [4.566, 3.716, 19.082], [6.006, 5.368, 18.549], [3.377, 9.812, 15.866], [5.741, 0.264, 9.951]]}, "structure_after_r2SCAN": {"cell_angstrom": [10.5, 10.5, 28.0], "elements": "O O O O Si O O Si O O O Si O O Si O O Si O O O O O O O O O O Si O Si O Si O O Si O Si O O O O Si O Si O O Si O O Si Si Si O O Si O O O O O Si Si O Si Si O Si Si Si O O O O O O O O O O O Hf Hf O Hf Hf O O O O O O O O O O O O O Hf O Hf O Hf O O O Hf O O O O Hf O O O O O Hf O Hf O Hf Hf Hf Hf Hf Hf Hf Hf O O O Hf Hf O O Hf O O O Hf O Hf O O O O O O O U U O O O O U O U", "tags": "1011110101001111001100110100100110001000100101010101011100000001010010011121111122212121112221212222221212111222111122121121111121221222222211121111111111111111", "positions_angstrom": [[0.959, 1.828, 9.897], [8.316, 8.392, 5.356], [1.309, 4.765, 14.28], [3.618, 1.908, 13.747], [1.168, 2.055, 11.518], [7.958, 2.505, 12.038], [6.318, 6.711, 5.177], [3.675, 0.967, 12.393], [1.421, 1.264, 5.431], [3.405, 5.197, 12.87], [6.534, 1.057, 5.856], [5.37, 5.598, 5.869], [7.79, 7.374, 11.821], [0.973, 5.818, 11.82], [8.884, 7.609, 10.705], [7.231, 1.646, 9.64], [9.181, 1.003, 5.497], [1.27, 0.757, 8.728], [4.524, 1.843, 11.229], [1.98, 3.454, 11.796], [0.269, 9.429, 5.632], [5.67, 9.144, 5.664], [10.273, 8.14, 11.287], [3.231, 7.595, 8.657], [2.613, 5.385, 7.472], [4.903, 10.835, 18.837], [7.86, 4.992, 8.033], [8.038, 2.604, 7.214], [1.802, 4.796, 12.773], [3.978, 0.631, 5.632], [2.709, 4.539, 6.088], [9.163, 6.306, 9.804], [2.747, 8.708, 9.74], [3.137, 3.019, 6.385], [5.168, 0.045, 7.929], [8.206, 8.943, 8.256], [1.545, 9.738, 9.318], [0.126, 0.5, 6.015], [1.202, 4.577, 5.496], [2.591, 0.856, 7.801], [6.445, 5.373, 16.156], [9.595, 8.329, 7.677], [6.825, 8.054, 5.938], [4.651, 7.577, 14.427], [2.78, 1.459, 6.3], [4.086, 9.594, 10.117], [8.992, 4.563, 5.694], [9.004, 2.419, 13.31], [10.44, 6.802, 5.703], [2.141, 0.824, 11.912], [10.389, 5.257, 6.176], [1.092, 7.45, 11.955], [3.793, 6.082, 8.313], [1.727, 7.738, 16.183], [9.115, 3.652, 9.866], [5.003, 2.326, 14.603], [3.939, 5.173, 5.2], [8.042, 10.459, 7.691], [7.034, 8.044, 7.567], [0.086, 0.824, 7.627], [4.993, 6.322, 7.27], [9.786, 8.22, 6.062], [7.77, 4.099, 6.684], [8.169, 8.847, 9.832], [9.235, 4.966, 8.903], [7.744, 7.6, 13.424], [6.305, 4.276, 6.025], [5.329, 0.082, 6.306], [7.79, 2.92, 10.51], [7.97, 1.132, 6.579], [10.423, 5.112, 7.811], [2.35, 7.91, 11.059], [8.985, 3.879, 14.016], [4.305, 2.53, 16.047], [6.023, 7.5, 22.496], [7.265, 4.262, 18.87], [9.903, 3.635, 18.932], [7.039, 6.252, 13.995], [7.257, 7.19, 18.1], [6.485, 3.913, 10.44], [8.786, 2.249, 20.734], [2.066, 9.246, 22.123], [4.652, 0.497, 21.023], [0.997, 10.262, 14.669], [9.899, 3.999, 21.023], [5.102, 5.7, 14.595], [6.064, 5.743, 20.54], [9.944, 7.556, 18.786], [7.838, 10.123, 18.254], [7.074, 8.982, 13.837], [8.465, 7.495, 22.549], [3.213, 0.496, 22.547], [3.537, 5.747, 20.735], [6.171, 9.589, 16.368], [0.772, 7.498, 22.495], [1.324, 7.818, 13.473], [6.023, 3.996, 22.498], [0.815, 9.245, 20.538], [3.214, 3.996, 22.55], [2.065, 5.746, 22.122], [8.464, 0.496, 22.547], [7.318, 9.245, 22.124], [6.032, 1.099, 14.658], [2.066, 2.244, 22.123], [5.458, 3.676, 13.767], [0.814, 5.747, 20.536], [9.814, 0.838, 19.058], [9.792, 9.482, 18.124], [4.887, 7.471, 18.793], [3.536, 2.248, 20.734], [8.788, 9.246, 20.734], [8.785, 5.748, 20.733], [5.228, 9.413, 14.518], [10.151, 6.388, 16.119], [8.756, 4.539, 16.941], [9.252, 9.416, 16.191], [8.464, 3.998, 22.55], [6.064, 2.238, 20.541], [8.556, 5.39, 15.207], [0.813, 2.238, 20.539], [8.127, 2.427, 18.544], [0.939, 10.574, 17.412], [7.316, 2.245, 22.125], [0.262, 8.388, 15.064], [1.876, 5.779, 15.976], [10.032, 5.592, 18.063], [0.675, 2.085, 18.16], [6.066, 9.208, 18.34], [4.651, 3.998, 21.027], [4.655, 2.184, 18.018], [3.214, 7.496, 22.548], [6.064, 9.244, 20.54], [1.027, 2.354, 16.026], [9.902, 0.497, 21.021], [7.316, 5.746, 22.125], [3.536, 9.246, 20.733], [0.773, 3.998, 22.492], [4.651, 7.498, 21.024], [6.024, 0.498, 22.496], [0.772, 0.497, 22.495], [9.2, 7.342, 14.075], [7.798, 0.555, 15.996], [4.104, 5.182, 9.633], [9.902, 7.497, 21.021], [6.607, 1.904, 17.336], [1.294, 4.857, 17.6], [2.669, 1.868, 17.946], [10.391, 2.11, 12.462], [8.673, 1.23, 14.312], [5.58, 5.816, 11.964], [4.319, 10.098, 12.83], [2.196, 0.902, 15.77], [4.771, 4.262, 11.478], [9.138, 1.792, 16.972], [6.578, 10.367, 11.465], [3.796, 5.43, 16.025], [4.688, 4.062, 18.799], [6.02, 5.704, 18.255], [3.603, 10.151, 15.74], [5.797, 0.168, 9.911]]}, "run_times": ["melt and quench of 2 cells with the learned potential PET-MAD, 64 runs (160 atoms): 1,976 to 4,891 s each on 4 vCPUs (AMD EPYC, Intel Xeon).", "r²SCAN relaxation, 128 runs (160 atoms): 357 to 4,882 s each on 16 vCPUs (AMD EPYC, Intel Xeon).", "HSE06 single point, 4 runs (160 atoms): 571 to 777 s each on 16 vCPUs (AMD EPYC)."]}